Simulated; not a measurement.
{"formula": "Bi4(Te2O10)(IO3)2Cl2", "space_group": "Cc", "property": "refractive index and optical absorption", "method": {"name": "r²SCAN with spin–orbit coupling, by independent particles, with the shift that would give HSE06's gap without the coupling, and without excitons, local fields or phonons", "program": "dft", "known_error": "In our tests it missed 15 measured gaps of compounds of Tl, Pb or Bi by 0.4 eV on average, mostly too low, and eight refractive indices were 4% too high."}, "notes": ["Each transition is smeared by 0.1 eV, which limits how well an onset is placed.", "The remaining notes are on the crystal's structure and ground state.", "With spin–orbit coupling a gap in r²SCAN is usually too narrow, so it needn't be nearer the real one than the gap without."], "caution": "The crystal's structure or ground state is in some doubt; see the notes after the results.", "values": {"refractive_index_at_long_wavelengths": 2.15, "electronic_permittivity": 4.62, "refractive_index_at_589_nm": 2.23, "refractive_index_at_589_nm_by_polarisation": {"at 28° from c": 2.19, "at 14° from a": 2.25, "along b": 2.26}, "birefringence_at_long_wavelengths": 0.061, "birefringence_at_589_nm": 0.071, "abbe_number": 18, "onset_of_direct_absorption_at_1_per_μm_eV": 3.91, "onset_above_band_gap_eV": 0.0, "onset_of_direct_absorption_at_10_per_μm_eV": 4.09, "direct_absorption_at_589_nm_per_μm": 0, "efficiency_of_an_ideal_solar_cell_0.5_μm_thick_by_direct_absorption_percent": 0.1}, "structure": {"cell": {"a": 22.035, "b": 5.305, "c": 15.172, "beta": 103.98}, "sites": [["Bi", "4a", 0, 0.1277, 0], ["Bi", "4a", 0.0346, 0.2074, 0.2636], ["Bi", "4a", 0.3006, 0.1917, 0.6569], ["Bi", "4a", 0.3333, 0.1286, 0.9155], ["Te", "4a", 0.3979, 0.3202, 0.2925], ["Te", "4a", 0.4391, 0.1817, 0.1188], ["I", "4a", 0.143, 0.2498, 0.7208], ["I", "4a", 0.1737, 0.2962, 0.0236], ["Cl", "4a", 0.0603, 0.3851, 0.448], ["Cl", "4a", 0.2772, 0.4282, 0.4584], ["O", "4a", 0.0105, 0.097, 0.6474], ["O", "4a", 0.114, 0.071, 0.8077], ["O", "4a", 0.1157, 0.1385, 0.0711], ["O", "4a", 0.1334, 0.4438, 0.2664], ["O", "4a", 0.1995, 0.4727, 0.6125], ["O", "4a", 0.2256, 0.1821, 0.7636], ["O", "4a", 0.236, 0.0643, 0.055], ["O", "4a", 0.3252, 0.118, 0.2578], ["O", "4a", 0.3532, 0.3847, 0.8071], ["O", "4a", 0.364, -0.0018, 0.0749], ["O", "4a", 0.3922, 0.4467, 0.1687], ["O", "4a", 0.412, 0.168, 0.4099], ["O", "4a", 0.4215, 0.3251, 0.9994], ["O", "4a", 0.4463, 0.056, 0.2427], ["O", "4a", 0.4768, 0.4816, 0.3381], ["O", "4a", 0.4917, 0.0908, 0.6068]], "relaxed_in": "r²SCAN", "starting_structure": "a measured one from the Crystallography Open Database"}, "ground_state": {"method": "r²SCAN", "program": "dft", "energy_above_hull_meV_per_atom": 0, "magnetic_order": "none"}, "notes_on_the_results": {"notes": ["Every transition is moved up by 0.79 eV, which without the coupling would make the least direct gap 4.34 eV, as in HSE06. The coupling narrows r²SCAN's least direct gap by 0.43 eV, to 3.12 eV, which the shift makes 3.91 eV. It narrows r²SCAN's band gap by 0.43 eV, and the same change turns the 4.34 eV in HSE06 into 3.91 eV.", "The polarisations' onsets lie close together: their spread, from where one reaches 1 per μm to where all do, is 0.01 eV.", "Up to 11 eV, the mean ε₂, smoothed by 0.1 eV, has a peak of 5.5 at 5.8 eV.", "Without the coupling, by the same functional and shift, absorption would reach 1 per μm at 4.36 eV, which is 0.02 eV above its band gap of 4.34 eV; the index at 589 nm would be 2.17; the Abbe number would be 22.7; a film's efficiency would be 0.0%.", "The remaining notes are on the crystal's structure and ground state.", "The ground state's band edges weren't searched for again with spin–orbit coupling, so its gap with that may be too wide.", "Without spin–orbit coupling, a wide gap in r²SCAN of an oxide of Bi is typically within about 10% of the measured edge of absorption."]}, "run_times": {"this_property": ["r²SCAN single point (52 atoms, 15 k-points): 13 s on 16 vCPUs (AMD EPYC).", "HSE06 single point with band energies (52 atoms, 10 k-points, bands at 5 k-points): 98 s on 32 vCPUs (Intel Xeon).", "r²SCAN+SOC single point with band energies (52 atoms, 15 k-points, with a search for the band edges over many further k-points): 64 s on 16 vCPUs (AMD EPYC).", "r²SCAN+SOC single point with independent-particle optics (52 atoms, 25 k-points, 200-point k-mesh for the optics, 820 bands): 44 min on 16 vCPUs (Intel Xeon).", "r²SCAN single point with independent-particle optics, 2 runs (52 atoms, 410 bands): 60 s (24 k-points, 12-point k-mesh for the optics, k·p interpolation between the k-points) and 6.3 min (25 k-points, 200-point k-mesh for the optics) on 16 vCPUs.", "Together these used 15 vCPU-hours."]}}